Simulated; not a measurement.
{"formula": "RbTlSbF5", "space_group": "Cmcm", "property": "Bader charges", "method": {"name": "r²SCAN, with Bader's analysis of the density", "program": "our DFT code", "known_error": "In our tests on over 100 crystals, our DFT code's and VASP's mean charges of an element differed by 0.01 e in the median, and by about 0.3 e at most, in perchlorates, where our DFT code's match a calculation with all the electrons."}, "notes": ["A Bader charge is not an oxidation state: in a salt it's usually smaller, and in an alloy it also counts how the atoms share the space.", "Our own script averages the atoms' charges, and gives any maximum of the density on a bond between two like atoms of a non-metal or metalloid to those atoms.", "The values leave out spin–orbit coupling.", "The remaining notes are on the crystal's structure and ground state.", "Without spin–orbit coupling, the gap in r²SCAN of a halide of Tl or Pb is typically about 10% too narrow.", "With spin–orbit coupling a gap in r²SCAN is usually too narrow, so it needn't be nearer the real one than the gap without."], "structure": {"cell": {"a": 6.347, "b": 13.572, "c": 6.943}, "sites": [["Rb", "4c", 0, 0.0594, 0.25], ["Tl", "4c", 0, 0.7454, 0.25], ["Sb", "4c", 0, 0.4116, 0.25], ["F", "4c", 0, 0.2672, 0.25], ["F", "16h", 0.2368, 0.3833, 0.048]], "relaxed_in": "r²SCAN", "starting_structure": "a calculated one, made by putting other elements into a structure from the Materials Project or the Crystallography Open Database and relaxing it with the learned potential PET-OMat"}, "values": {"mean_charges_e": {"Rb": 0.91, "Tl": 0.89, "Sb": 2.18, "F": -0.8}, "mean_basin_volumes_Å3": {"Rb": 24.5, "Tl": 29.2, "Sb": 19.4, "F": 15.3}}, "ground_state": {"method": "r²SCAN", "program": "our DFT code", "energy_above_hull_meV_per_atom": 20, "magnetic_order": "none"}, "notes_on_the_results": {"notes": ["The remaining notes are on the crystal's structure and ground state.", "The crystal lies 20 meV per atom above another structure of this formula, one from our own calculations in space group Cmcm too but with its atoms arranged differently."]}, "run_times": {"this_property": ["Our DFT code, r²SCAN single point with Bader charges (16 atoms, 144 k-points): 91 s on 4 vCPUs (Intel Xeon)."]}}